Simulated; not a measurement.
{"formula": "Cm2PoS2", "space_group": "P-3m1", "property": "Bader charges", "method": {"name": "r²SCAN+rVV10, with Bader's analysis of the density", "program": "our DFT code", "known_error": "In our tests on over 100 crystals, our DFT code's and VASP's mean charges of an element differed by 0.01 e in the median, and by about 0.3 e at most, in perchlorates, where our DFT code's match a calculation with all the electrons."}, "notes": ["A Bader charge is not an oxidation state: in a salt it's usually smaller, and in an alloy it also counts how the atoms share the space.", "Our own script averages the atoms' charges, and gives any maximum of the density on a bond between two like atoms of a non-metal or metalloid to those atoms.", "The values leave out spin–orbit coupling.", "The remaining notes are on the crystal's structure and ground state.", "Rough estimates, from structures that learned potentials relaxed, put some other structures of this formula higher, and DFT didn't calculate them.", "Nearly all the compounds of Cm and Po from which the hull is built are copies of like elements' compounds, so a missing competing phase is likelier than usual.", "Without spin–orbit coupling, the gap in r²SCAN+rVV10 of a compound of Pb, Bi or Po can be far wider than the real one, as it is in PbTe and Bi₂Te₃.", "With spin–orbit coupling a gap in r²SCAN+rVV10 is usually too narrow, so it needn't be nearer the real one than the gap without.", "r²SCAN+rVV10 can choose the wrong magnetic order, or give one to a crystal that really has none."], "values": {"mean_charges_e": {"Cm": 1.77, "Po": -1.1, "S": -1.23}, "mean_basin_volumes_Å3": {"Cm": 21.0, "Po": 44.0, "S": 27.9}}, "structure": {"cell": {"a": 4.587, "c": 7.781}, "sites": [["Cm", "2d", "1/3", "2/3", 0.2727], ["Po", "1a", 0, 0, 0], ["S", "2d", "1/3", "2/3", 0.634]], "relaxed_in": "r²SCAN+rVV10", "starting_structure": "a guess, made by putting other elements into another crystal's structure, with its cell estimated from like compounds, by learned potentials and a fit to DFT's volumes"}, "ground_state": {"method": "r²SCAN+rVV10", "program": "our DFT code", "energy_above_hull_meV_per_atom": 0, "magnetic_order": "antiferromagnetic"}, "run_times": {"this_property": ["Our DFT code, r²SCAN+rVV10 single point with Bader charges (5 atoms, 320 k-points, spin-polarised): 60 s on 4 vCPUs (Intel Xeon)."]}}